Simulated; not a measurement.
{"formula": "CaNiAs2", "space_group": "Cmcm", "property": "Bader charges", "method": {"name": "r²SCAN, with Bader's analysis of the density", "program": "our DFT code", "known_error": "In our tests on over 100 crystals, our DFT code's and VASP's mean charges of an element differed by 0.01 e in the median, and by about 0.3 e at most, in perchlorates, where our DFT code's match a calculation with all the electrons."}, "notes": ["Sites are numbered by element in the order of the structure's list, and are given only where an element's atoms differ by 0.05 e or more.", "A Bader charge is not an oxidation state: in a salt it's usually smaller, and in an alloy it also counts how the atoms share the space.", "Our own script averages the atoms' charges, and gives any maximum of the density on a bond between two like atoms of a non-metal or metalloid to those atoms.", "Electrons between the atoms, as in an electride, count as an atom's unless the density has a maximum there."], "values": {"mean_charges_e": {"Ca": 1.43, "Ni": -0.1, "As": -0.67}, "charges_of_unlike_sites_e": {"As1": -0.81, "As2": -0.52}, "mean_basin_volumes_Å3": {"Ca": 13.7, "Ni": 13.7, "As": 23.7}}, "structure": {"cell": {"a": 4.216, "b": 15.93, "c": 4.452}, "sites": [["Ca", "4c", 0, 0.1057, 0.25], ["Ni", "4c", 0, 0.3148, 0.25], ["As", "4c", 0, 0.4601, 0.25], ["As", "4c", 0, 0.7461, 0.25]], "relaxed_in": "r²SCAN", "starting_structure": "a calculated one from the Alexandria database"}, "ground_state": {"method": "r²SCAN", "program": "our DFT code", "energy_above_hull_meV_per_atom": 38, "magnetic_order": "none"}, "run_times": {"this_property": ["Our DFT code, r²SCAN single point with Bader charges (8 atoms, 576 k-points): 39 s on 4 vCPUs (AMD EPYC)."]}}